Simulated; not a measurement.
{"formula": "GdPb3", "space_group": "Pm-3m", "property": "orbital make-up of the electronic states", "method": {"name": "r²SCAN, with Löwdin's projections of the states", "program": "our DFT code", "known_error": "In our tests on 61 crystals, our DFT code and VASP agreed within 0.05 eV on a centre and 1 point on a share nine times in ten, but another choice of orbitals often changes a share by 10 to 60% of itself, and typically moves a centre by 0.1 eV, or by 0.3 for an early metal's d and 0.7 for a metal's p."}, "notes": ["Our DFT code projects the states on free atoms' orbitals, made orthogonal by Löwdin's method, and our own script averages over energy, so counts and shares are approximate.", "A shell's centre is the mean energy of the middle 80% of its filled states, over all its element's atoms, and its marks are the means around their 10% and 90% points. Its count includes its share of the bonds, so a formally empty shell has one too.", "r²SCAN puts Gd's filled 4f states about 3 eV too high, and its empty ones too low.", "Energies are from the Fermi level, and states are counted down to −12 eV, or −17 for Gd 5d, Pb 6s and Pb 6p. A shell may have gaps between its marks, so its centre is a mean and needn't be a level. Weight in a distant band can pull a mark far out, and the centre too.", "Densities of states are of both spins, and are converged to about 5%, except beside narrow peaks and in dips. Those at the Fermi level are averaged over about 0.1 eV, so beside a steep edge they take in its tail.", "The rest of the states lies in shells that aren't named, such as most elements' outer s, or in no orbital, as between the atoms. Most metals' empty p shells aren't projected on, so their neighbours' counts and shares take in part of that weight.", "The d shell of Gd is wide enough to take in part of the neighbours' states, so its weight in the filled states and at the Fermi level can be too high.", "These states are calculated without spin–orbit coupling, which would split Gd 4f and Pb 6p.", "The remaining notes are on the crystal's structure and ground state.", "r²SCAN can choose the wrong magnetic order in a metal."], "structure": {"cell": {"a": 4.866}, "sites": [["Gd", "1a", 0, 0, 0], ["Pb", "3c", 0, 0.5, 0.5]], "relaxed_in": "r²SCAN", "starting_structure": "a measured one from the Crystallography Open Database"}, "values": {"filled_shells": {"Gd 5d": {"electrons_per_atom": 2.1, "centre_eV": -2.56, "lower_mark_eV": -8.5, "upper_mark_eV": -0.4}, "Gd 4f": {"electrons_per_atom": 7.1, "centre_eV": -6.13, "lower_mark_eV": -6.2, "upper_mark_eV": -6.1}, "Pb 6s": {"electrons_per_atom": 1.7, "centre_eV": -8.53, "lower_mark_eV": -10.7, "upper_mark_eV": -3.9}, "Pb 6p": {"electrons_per_atom": 2.4, "centre_eV": -2.71, "lower_mark_eV": -7.6, "upper_mark_eV": -0.7}}, "states_at_the_fermi_level_per_eV_per_atom": 0.7, "mean_states_per_eV_per_atom_in_ranges_from_the_fermi_level": {"−1.5 to 0 eV": 0.48, "−0.3 to 0 eV": 0.66, "0 to 0.3 eV": 0.58, "0 to 1.5 eV": 1.7}, "shares_at_the_fermi_level_percent": {"Pb 6p": 56, "Gd 5d": 23, "Pb 6s": 9, "Gd 4f": 8, "the rest": 4}, "states_at_the_fermi_level_per_eV_per_atom_of_its_element": {"Gd 5d": 0.64, "Gd 4f": 0.21, "Pb 6s": 0.087, "Pb 6p": 0.52}}, "ground_state": {"method": "r²SCAN", "program": "our DFT code", "energy_above_hull_meV_per_atom": 3, "magnetic_order": "antiferromagnetic"}, "notes_on_the_results": {"notes": ["Within 1.5 eV of the Fermi level the density of states, per eV and atom and averaged over about 0.1 eV, is highest (6.39) at +0.95 eV. It stays above half of that from +0.88 to +1.08 eV. Within 1.5 eV of the Fermi level it is lowest (0.17) at −0.55 eV."]}, "run_times": {"this_property": ["Our DFT code, r²SCAN single point with density of states (8 atoms, 175 k-points, 1,400-point k-mesh for the density of states, spin-polarised): 25 s on 16 vCPUs (AMD EPYC)."]}}